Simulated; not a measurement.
{"formula": "Ca3Pd2Ge3", "space_group": "Cmcm", "property": "orbital make-up of the electronic states", "method": {"name": "r²SCAN, with Löwdin's projections of the states", "program": "our DFT code", "known_error": "In our tests on 61 crystals, our DFT code and VASP agreed within 0.05 eV on a centre and 1 point on a share nine times in ten, but another choice of orbitals often changes a share by 10 to 60% of itself, and typically moves a centre by 0.1 eV, or by 0.3 for an early metal's d and 0.7 for a metal's p."}, "notes": ["Our DFT code projects the states on free atoms' orbitals, made orthogonal by Löwdin's method, and our own script averages over energy, so counts and shares are approximate.", "A shell's centre is the mean energy of the middle 80% of its filled states, over all its element's atoms, and its marks are the means around their 10% and 90% points. Its count includes its share of the bonds, so a formally empty shell has one too.", "Energies are from the Fermi level, and states are counted down to −12 eV, or −17 for Ge 4s and Ge 4p. A shell may have gaps between its marks, so its centre is a mean and needn't be a level. Weight in a distant band can pull a mark far out, and the centre too.", "Densities of states are of both spins, and are converged to about 5%, except beside narrow peaks and in dips. Those at the Fermi level are averaged over about 0.1 eV, so beside a steep edge they take in its tail.", "The rest of the states lies in shells that aren't named, such as most elements' outer s, or in no orbital, as between the atoms. Most metals' empty p shells aren't projected on, so their neighbours' counts and shares take in part of that weight.", "The empty d shell of Ca is projected on for the shares, and not for the counts.", "The d shell of Ca is wide enough to take in part of the neighbours' states, so its weight at the Fermi level can be too high."], "values": {"filled_shells": {"Pd 4d": {"electrons_per_atom": 9.4, "centre_eV": -3.27, "lower_mark_eV": -4.3, "upper_mark_eV": -1.9}, "Ge 4s": {"electrons_per_atom": 1.6, "centre_eV": -8.31, "lower_mark_eV": -10.0, "upper_mark_eV": -3.6}, "Ge 4p": {"electrons_per_atom": 3.4, "centre_eV": -2.26, "lower_mark_eV": -4.6, "upper_mark_eV": -0.3}}, "states_at_the_fermi_level_per_eV_per_atom": 0.59, "mean_states_per_eV_per_atom_in_ranges_from_the_fermi_level": {"−1.5 to 0 eV": 0.59, "−0.3 to 0 eV": 0.64, "0 to 0.3 eV": 0.45, "0 to 1.5 eV": 0.3}, "shares_at_the_fermi_level_percent": {"Ge 4p": 50, "Ca 3d": 26, "Pd 4d": 15, "Ge 4s": 2, "the rest": 7}, "states_at_the_fermi_level_per_eV_per_atom_of_its_element": {"Ca 3d": 0.41, "Pd 4d": 0.35, "Ge 4s": 0.031, "Ge 4p": 0.79}}, "structure": {"cell": {"a": 4.391, "b": 10.611, "c": 14.514}, "sites": [["Ca", "4c", 0, 0.1317, 0.25], ["Ca", "8f", 0, 0.4127, 0.1125], ["Pd", "8f", 0, 0.2947, 0.5938], ["Ge", "4c", 0, 0.8311, 0.25], ["Ge", "8f", 0, 0.1156, 0.0361]], "relaxed_in": "r²SCAN", "starting_structure": "a calculated one from the Alexandria database"}, "ground_state": {"method": "r²SCAN", "program": "our DFT code", "energy_above_hull_meV_per_atom": 32, "magnetic_order": "none"}, "notes_on_the_results": {"notes": ["Within 1.5 eV of the Fermi level the density of states, per eV and atom and averaged over about 0.1 eV, is highest (0.72) at −0.80 eV. It stays above half of that from −1.43 to +0.58 eV. Within 1.5 eV of the Fermi level it is lowest (0.15) at +1.40 eV."]}, "run_times": {"this_property": ["Our DFT code, r²SCAN single point with density of states, 2 runs (16 atoms, 243 k-points, 1,280-point k-mesh for the density of states): 95 s to 1.8 min each on 16 vCPUs (Intel Xeon).", "Of these, the runs added for the analysis of the shells (methods run: r²SCAN) used 25 vCPU-minutes.", "Of these, the runs added for the analysis of the Fermi level (methods run: r²SCAN) used 29 vCPU-minutes.", "A calculation may also rest on runs that weren't added for it."]}}